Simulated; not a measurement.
{"formula": "Sn2VI6", "space_group": "C2/m", "property": "Bader charges", "method": {"name": "r²SCAN+U+rVV10 (U = 1 eV on V), with Bader's analysis of the density", "program": "our DFT code", "known_error": "In our tests on over 100 crystals, our DFT code's and VASP's mean charges of an element differed by 0.01 e in the median, and by about 0.3 e at most, in perchlorates, where our DFT code's match a calculation with all the electrons."}, "notes": ["Sites are numbered by element in the order of the structure's list, and are given only where an element's atoms differ by 0.05 e or more.", "A Bader charge is not an oxidation state: in a salt it's usually smaller, and in an alloy it also counts how the atoms share the space.", "Our own script averages the atoms' charges, and gives any maximum of the density on a bond between two like atoms of a non-metal or metalloid to those atoms.", "The values leave out spin–orbit coupling.", "The remaining notes are on the crystal's structure and ground state.", "In our tests on five chlorides and bromides, the gap in r²SCAN with a U was up to 1.5 eV too narrow.", "With spin–orbit coupling a gap in r²SCAN+U+rVV10 is usually too narrow, so it needn't be nearer the real one than the gap without.", "r²SCAN+U+rVV10 can choose the wrong magnetic order, or give one to a crystal that really has none."], "caution": "The crystal's structure or ground state is in some doubt; see the notes after the results.", "structure": {"cell": {"a": 16.088, "b": 4.306, "c": 10.285, "beta": 103.96}, "sites": [["Sn", "4i", 0.3349, 0, 0.6676], ["V", "2a", 0, 0, 0], ["I", "4i", 0.017, 0, 0.2859], ["I", "4i", 0.3106, 0, 0.3463], ["I", "4i", 0.3748, 0, 0.9799]], "relaxed_in": "r²SCAN+U+rVV10 (U = 1 eV on V)", "starting_structure": "a calculated one from the Alexandria database"}, "values": {"mean_charges_e": {"Sn": 0.95, "V": 1.23, "I": -0.52}, "charges_of_unlike_sites_e": {"I1": -0.52, "I2": -0.48, "I3": -0.56}, "mean_basin_volumes_Å3": {"Sn": 24.8, "V": 14.0, "I": 46.6}}, "ground_state": {"method": "r²SCAN+U+rVV10", "program": "our DFT code", "energy_above_hull_meV_per_atom": 20, "magnetic_order": "ferromagnetic", "kind_of_order_is_decided_in_this_method": false}, "notes_on_the_results": {"notes": ["The remaining notes are on the crystal's structure and ground state.", "The magnetic order is undecided, since the lowest states are too close to rank with confidence.", "The gap depends on the order: in r²SCAN+U+rVV10 and on the same k-points, another state, with opposed spins and no net moment, has a gap that is 0.16 eV wider."]}, "run_times": {"this_property": ["Our DFT code, r²SCAN+U+rVV10 single point with Bader charges (9 atoms, 120 k-points, spin-polarised): 53 s on 16 vCPUs (Intel Xeon)."]}}